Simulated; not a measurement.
{"formula": "BaClF", "space_group": "P4/nmm", "property": "sound speeds, the Debye temperature, and rough estimates of the thermal conductivity", "method": {"name": "Christoffel's equation for sound, starting from the crystal as relaxed in AM05", "program": "VASP 6.6.1", "run_in": "AM05", "by_quantity": ["Debye temperature, longitudinal speed of sound, transverse speed of sound: AM05, from the elastic constants"], "in_general": "The elastic constants, from strained cells in the ground state's own method, give the speeds and the Debye temperature. Cahill's model gives the conductivity of a glass, and Slack's formula a rough one for the crystal, with no scattering calculated and the anharmonicity guessed from Poisson's ratio. In our test on 51 measured crystals, with r²SCAN's elastic constants, Slack's was typically off by a factor of 2.6, either way. The ground state's own program gives the stresses. Our own scripts fit the elastic constants to them, and apply the published formulas."}, "values": {"longitudinal_sound_speed_of_a_polycrystal_in_km/s": 3.85, "shear_sound_speed_of_a_polycrystal_in_km/s": 2.03, "Debye_mean_of_the_sound_speeds_in_km/s": 2.27, "highest_sound_speed_in_any_direction_in_km/s": 3.93, "lowest_sound_speed_in_any_direction_in_km/s": 1.82, "acoustic_impedance_of_a_polycrystal_in_MRayl": 17.7, "Debye_temperature_from_the_elastic_constants_in_K": 237, "least_lattice_thermal_conductivity_at_300_K_by_Cahill's_model_in_W/(m_K)": 0.52, "lattice_thermal_conductivity_at_300_K_by_Slack's_formula_in_W/(m_K)": 2.3}, "structure": {"origin_choice": 2, "cell": {"a": 4.382, "c": 7.231}, "sites": [["Ba", "2c", 0.25, 0.25, 0.2042], ["Cl", "2c", 0.25, 0.25, 0.6475], ["F", "2a", 0.75, 0.25, 0]], "relaxed_in": "AM05", "starting_structure": "a measured one from the Crystallography Open Database"}, "notes_on_the_results": {"notes": ["Sound, from the elastic constants by VASP's AM05: in a polycrystal 3.85 km/s lengthwise and 2.03 in shear, from a bulk modulus of 42.7 GPa, a shear modulus of 19.0 GPa and a density of 4.59 g/cm³. Its acoustic impedance is 17.7 MRayl.", "The three waves' speeds in km/s are 3.93, 2.15 and 2.05 along a; 3.62, 2.05 and 2.05 along c. Over all directions they range from 1.82 to 3.93.", "Debye temperature: 237 K, from a mean speed of 2.27 km/s, which is over the single crystal's directions and weights the slowest waves most.", "Cahill's model gives 0.52 W/(m K) at 300 K for the conductivity that its lattice would have as a glass, which is roughly the least that it could have.", "Slack's formula gives 2.3 W/(m K) at 300 K, for 6 atoms in the primitive cell and a Grüneisen parameter of 1.81, which is only guessed from Poisson's ratio, 0.31. No scattering of phonons was calculated."]}, "run_times": {"this_calculation": ["The learned potential PET-OMat, finite-difference Hessian to precondition DFT's relaxation, 5 runs (6 atoms): 7 to 12 s each on 4 vCPUs, summing to 41 s.", "VASP, AM05 relaxation in a fixed cell for the elastic constants, 5 runs (6 atoms, 128 k-points): from 38 s (2 steps) to 1.7 min (3 steps) on 16 vCPUs, summing to 5.0 min.", "Together these used 83 vCPU-minutes."]}}